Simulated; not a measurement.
{"formula": "La2MgAg3Sn4", "space_group": "P-4m2", "property": "plasma frequency and Fermi velocity", "method": {"name": "r²SCAN", "program": "The DFT code and BoltzTraP2 26.3.1", "known_error": "In our tests on 28 metals, its plasma frequencies missed the measured ones by 13% in the median and were mostly too high, most of all in the magnets Fe and FeSn, at 1.7 and 2.6 times the measured."}, "notes": ["BoltzTraP2 interpolated the bands from 544 irreducible k-points. The sums over the Fermi surface are at 300 K, without spin–orbit coupling. The plasma frequency is Drude's, unscreened. All electrons are taken to have one mean free path λ, which isn't calculated. Correlations that make electrons heavier are left out."], "structure": {"cell": {"a": 4.559, "c": 12.048}, "sites": [["La", "2g", 0, 0.5, 0.2519], ["Mg", "1a", 0, 0, 0], ["Ag", "1b", 0.5, 0.5, 0], ["Ag", "2g", 0, 0.5, 0.6378], ["Sn", "1c", 0.5, 0.5, 0.5], ["Sn", "1d", 0, 0, 0.5], ["Sn", "2g", 0, 0.5, 0.8582]], "relaxed_in": "r²SCAN", "starting_structure": "a calculated one from the Alexandria database"}, "values": {"plasma_frequency_eV": 3.76, "rms_fermi_velocity_1e5_m_per_s": 7.0, "resistivity_times_mean_free_path_1e-16_ohm_m2": 27.6, "lowest_plasma_frequency_eV": 1.53, "highest_plasma_frequency_eV": 4.47, "resistivity_times_mean_free_path_along_best_axis_1e-16_ohm_m2": 20.2, "resistivity_times_mean_free_path_along_worst_axis_1e-16_ohm_m2": 103}, "ground_state": {"method": "r²SCAN", "program": "dft", "energy_above_hull_meV_per_atom": 21, "magnetic_order": "none"}, "notes_on_the_results": {"notes": ["The plasma frequency is 4.47 eV in the ab plane and 1.53 along c, with a root mean square of 3.76. On their own k-mesh, these sums have 0.28 states per eV and atom at the Fermi level.", "The resistivity times λ is 20.2 × 10⁻¹⁶ Ω m² in the ab plane and 103 along c, with a harmonic mean of 27.6."]}, "run_times": {"this_property": ["r²SCAN single point with band energies (10 atoms, 196 k-points, bands at 40 k-points): 30 s on 4 vCPUs (AMD EPYC).", "r²SCAN single point with band energies, 6 runs (10 atoms, 196 k-points): from 15 s (bands at 93 k-points) to 63 s (bands at 320 k-points) on 16 vCPUs (AMD EPYC), summing to 3.5 min.", "BoltzTraP2, band interpolation and Boltzmann transport, 4 runs (10 atoms): from 5 s (4 bands, 40 irreducible k-points) to 9 s (6 bands, 544 irreducible k-points) on 4 vCPUs (AMD EPYC), summing to 24 s.", "Together these used 60 vCPU-minutes."]}}